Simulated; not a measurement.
{"formula": "C7H16N2O4S", "space_group": "P-1", "property": "orbital make-up of the electronic states", "method": {"name": "r²SCAN+rVV10, with Löwdin's projections of the states", "program": "our DFT code", "known_error": "In our tests on 61 crystals, our DFT code and VASP agreed within 0.05 eV on a centre and 1 point on a share nine times in ten, but another choice of orbitals often changes a share by 10 to 60% of itself, and typically moves a centre by 0.1 eV, or by 0.3 for an early metal's d and 0.7 for a metal's p."}, "notes": ["Our DFT code projects the states on free atoms' orbitals, made orthogonal by Löwdin's method, and our own script averages over energy, so counts and shares are approximate.", "A shell's centre is the mean energy of the middle 80% of its filled states, over all its element's atoms, and its marks are the means around their 10% and 90% points. Its count includes its share of the bonds, so a formally empty shell has one too.", "Energies are from the valence-band top, and states are counted down to −12 eV. A shell may have gaps between its marks, so its centre is a mean and needn't be a level. Weight in a distant band can pull a mark far out, and the centre too.", "The shares of the highest filled and the lowest empty state are means over any states that are degenerate with them. Those within 0.3 eV can differ, since a flatter band nearby can outweigh that state.", "The rest of the states lies in shells that aren't named, such as most elements' outer s, or in no orbital, as between the atoms.", "The remaining notes are on the crystal's structure and ground state.", "In a crystal of molecules, the gap in r²SCAN+rVV10 was typically 35 to 45% narrower than by G₀W₀ in our tests."], "caution": "Some of these results are doubtful; see the notes after them.", "structure": {"cell": {"a": 5.627, "b": 8.385, "c": 10.847, "alpha": 75.58, "beta": 75.47, "gamma": 79.81}, "sites": [["C", "2i", 0.0398, 0.1166, 0.268], ["C", "2i", 0.0495, 0.1359, 0.1247], ["C", "2i", 0.0773, 0.262, 0.4354], ["C", "2i", 0.1836, 0.7047, 0.4881], ["C", "2i", 0.3346, 0.3199, 0.2115], ["C", "2i", 0.3393, 0.3358, 0.0688], ["C", "2i", 0.352, 0.1619, 0.9164], ["H", "2i", 0.0278, 0.0158, 0.1097], ["H", "2i", 0.0449, 0.629, 0.7354], ["H", "2i", 0.105, 0.7735, 0.904], ["H", "2i", 0.1403, 0.9116, 0.6725], ["H", "2i", 0.1818, 0.02, 0.3011], ["H", "2i", 0.1656, 0.1388, 0.4731], ["H", "2i", 0.1692, 0.7055, 0.3888], ["H", "2i", 0.187, 0.3539, 0.441], ["H", "2i", 0.2067, 0.4427, 0.0375], ["H", "2i", 0.2667, 0.5808, 0.5304], ["H", "2i", 0.3328, 0.0355, 0.9139], ["H", "2i", 0.3627, 0.4368, 0.2291], ["H", "2i", 0.4837, 0.8111, 0.4261], ["H", "2i", 0.4744, 0.2218, 0.2453], ["H", "2i", 0.4559, 0.8157, 0.1269], ["H", "2i", 0.4763, 0.6399, 0.9882], ["O", "2i", 0.087, 0.7085, 0.1391], ["O", "2i", 0.2526, 0.4622, 0.7764], ["O", "2i", 0.2516, 0.2221, 0.6858], ["O", "2i", 0.3267, 0.8279, 0.4883], ["N", "2i", 0.0894, 0.2743, 0.2935], ["N", "2i", 0.2881, 0.1822, 0.0481], ["S", "2i", 0.1763, 0.2952, 0.8018]], "relaxed_in": "r²SCAN+rVV10", "starting_structure": "a measured one from the Crystallography Open Database"}, "values": {"filled_shells": {"C 2p": {"electrons_per_atom": 2.8, "centre_eV": -5.97, "lower_mark_eV": -8.9, "upper_mark_eV": -3.6}, "H 1s": {"electrons_per_atom": 0.6, "centre_eV": -5.98, "lower_mark_eV": -9.9, "upper_mark_eV": -3.1}, "O 2p": {"electrons_per_atom": 4.8, "centre_eV": -3.84, "lower_mark_eV": -7.8, "upper_mark_eV": -1.5}, "N 2p": {"electrons_per_atom": 3.1, "centre_eV": -5.82, "lower_mark_eV": -10.4, "upper_mark_eV": -0.4}, "S 3p": {"electrons_per_atom": 1.4, "centre_eV": -6.97, "lower_mark_eV": -8.9, "upper_mark_eV": -4.2}}, "shares_within_0.3_eV_of_the_valence_band_top_percent": {"N 2p": 54, "O 2p": 13, "H 1s": 12, "C 2p": 8, "S 3p": 2, "the rest": 10}, "shares_within_0.3_eV_of_the_conduction_band_bottom_percent": {"H 1s": 41, "C 2p": 17, "O 2p": 2, "S 3p": 2, "N 2p": 1, "the rest": 37}, "shares_of_the_highest_filled_state_percent": {"N 2p": 54, "O 2p": 14, "H 1s": 12, "C 2p": 8, "S 3p": 3, "the rest": 10}, "shares_of_the_lowest_empty_state_percent": {"H 1s": 42, "C 2p": 18, "S 3p": 3, "O 2p": 2, "N 2p": 1, "the rest": 34}}, "ground_state": {"method": "r²SCAN+rVV10", "program": "our DFT code", "energy_above_hull_meV_per_atom": 174, "magnetic_order": "none"}, "notes_on_the_results": {"notes": ["What a shell has below the lowest energy that is counted, as in the 2s bands of N, O and F, is left out, so its count can be short. That limit may run through a band here, so the marks and centres of N 2p may depend on it."]}, "run_times": {"this_property": ["Our DFT code, r²SCAN+rVV10 single point with density of states (60 atoms, 45 k-points, 420-point k-mesh for the density of states): 2.6 min on 16 vCPUs (Intel Xeon)."]}}